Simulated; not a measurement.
{"formula": "AgNi(SO4)2", "space_group": "P-1", "property": "phonon spectrum", "method": {"name": "harmonic phonons by finite displacements in r²SCAN+U", "program": "The DFT code for the forces and phonopy 4.13 for the interpolation, with our own scripts for the force constants and sums", "known_error": "In our tests of r²SCAN on magnetic insulators, mostly with a U, the highest optical frequency at Γ, without any longitudinal shift, was typically 1% from the measured one and at worst 35% (17 crystals), and the entropy, which lacks the spins' part, up to 22% too low (4)."}, "notes": ["The force constants are from frozen waves at 8 distinct wavevectors, on a superlattice that is at least 9 Å across.", "The LO–TO splitting is from Born charges and ε∞ found by perturbation theory with PBEsol+U, on the crystal as relaxed in PBEsol+U, with a U of 6.2 eV on Ni, so the longitudinal modes and the highest frequency are less sure than the rest.", "The optical frequencies at Γ are without the shift of the longitudinal modes.", "The sums over the modes are given whether or not the crystal survives to each temperature, and leave out anharmonicity, thermal expansion and the spins' part.", "An instability between the calculated wavevectors could be missed, as could a weak one to a uniform strain.", "The Debye temperature is that of a Debye spectrum with the same mean frequency, and can lie far from the usual one, which rests on the sound waves.", "The dispersion's lines are in the reciprocal axes of the conventional cell, and run from Γ up to the wave that doubles the primitive cell. A point with * is interpolated, which is least sure for the lowest branches, and can make a real mode imaginary. At ζ = 0 the longitudinal modes have their shift for that direction. On a superlattice under 10 Å across, a low mode with * can be off by half or more, as one was in our test of HfVGe. Here the interpolation may well make the lowest modes too soft.", "Wavevectors q are in the reciprocal axes of the conventional cell.", "The remaining notes are on the crystal's structure and ground state.", "In our tests on oxides of divalent Mn or Ni, the gap in r²SCAN with a U was mostly too narrow, by up to 1.8 eV.", "r²SCAN+U can choose the wrong magnetic order, or give one to a crystal that really has none."], "caution": "Some of these results are doubtful; see the notes after them.", "values": {"has_imaginary_modes": false, "highest_frequency_cm-1": 1237, "optical_frequencies_at_gamma_cm-1": [46, 52, 66, 71, 88, 90, 97, 102, 121, 126, 139, 156, 162, 171, 180, 181, 187, 190, 198, 202, 204, 208, 210, 223, 248, 259, 261, 267, 287, 310, 312, 315, 325, 422, 425, 427, 439, 468, 475, 485, 498, 562, 569, 574, 585, 589, 594, 606, 608, 619, 625, 634, 646, 886, 899, 963, 970, 1001, 1002, 1008, 1020, 1101, 1107, 1132, 1136, 1184, 1186, 1206, 1217], "highest_longitudinal_frequency_at_gamma_cm-1": 1235, "frequencies_at_zone_boundary_cm-1": {"q = (0, 1/2, 1/2)": [34, 38, 42, 57, 58, 73, 79, 82, 92, 104, 112, 117, 129, 137, 140, 156, 166, 170, 187, 187, 196, 199, 202, 205, 221, 230, 233, 233, 256, 258, 277, 285, 303, 310, 319, 320, 420, 425, 431, 435, 468, 475, 488, 496, 570, 573, 576, 577, 592, 594, 607, 611, 624, 625, 636, 642, 894, 900, 961, 972, 1000, 1009, 1015, 1020, 1101, 1108, 1130, 1150, 1188, 1193, 1206, 1210], "q = (1/2, 1/2, 1/2)": [36, 40, 45, 58, 75, 85, 101, 102, 105, 108, 114, 120, 121, 126, 145, 163, 172, 175, 175, 184, 199, 201, 207, 219, 230, 233, 239, 240, 243, 258, 267, 270, 297, 302, 316, 330, 418, 425, 434, 436, 474, 477, 482, 492, 562, 571, 575, 578, 594, 598, 610, 612, 625, 627, 636, 639, 889, 890, 961, 966, 999, 1003, 1011, 1018, 1116, 1120, 1142, 1150, 1184, 1187, 1227, 1237], "q = (0, 0, 1/2)": [36, 41, 43, 56, 60, 63, 93, 96, 99, 103, 112, 116, 127, 135, 147, 159, 170, 171, 177, 181, 192, 193, 200, 208, 213, 214, 238, 240, 253, 262, 274, 288, 310, 313, 316, 331, 424, 426, 429, 437, 471, 480, 484, 490, 571, 571, 578, 579, 591, 594, 608, 609, 625, 627, 639, 643, 894, 901, 967, 972, 999, 1005, 1018, 1018, 1111, 1112, 1137, 1140, 1184, 1186, 1205, 1235], "q = (0, 1/2, 0)": [37, 43, 44, 54, 71, 79, 90, 92, 107, 110, 111, 123, 123, 125, 138, 139, 167, 169, 174, 183, 191, 195, 201, 203, 217, 221, 230, 239, 249, 273, 282, 285, 309, 314, 321, 327, 424, 424, 433, 437, 471, 479, 487, 490, 562, 570, 575, 586, 591, 595, 607, 613, 624, 628, 638, 639, 886, 905, 967, 970, 1000, 1010, 1015, 1017, 1106, 1113, 1137, 1149, 1190, 1194, 1206, 1208], "q = (1/2, 0, 1/2)": [40, 42, 51, 68, 69, 101, 103, 112, 115, 120, 123, 131, 132, 140, 141, 145, 159, 164, 177, 180, 193, 194, 215, 216, 222, 224, 228, 248, 256, 260, 268, 277, 294, 297, 320, 321, 425, 427, 432, 434, 470, 476, 484, 493, 567, 568, 574, 578, 595, 600, 607, 608, 628, 628, 634, 640, 889, 889, 958, 967, 1002, 1007, 1010, 1012, 1112, 1133, 1134, 1146, 1186, 1190, 1225, 1228], "q = (1/2, 0, 0)": [42, 45, 51, 68, 77, 93, 99, 101, 106, 114, 118, 123, 128, 140, 143, 156, 162, 163, 179, 195, 197, 202, 208, 219, 224, 227, 234, 244, 246, 248, 272, 273, 295, 298, 318, 323, 424, 424, 433, 438, 476, 477, 480, 491, 565, 572, 574, 575, 597, 597, 611, 613, 625, 628, 636, 636, 890, 890, 959, 967, 1001, 1008, 1009, 1015, 1119, 1131, 1136, 1140, 1188, 1188, 1226, 1228], "q = (1/2, 1/2, 0)": [44, 47, 56, 66, 84, 92, 96, 103, 108, 109, 119, 121, 129, 144, 150, 156, 167, 169, 176, 188, 192, 200, 210, 215, 219, 224, 239, 245, 253, 258, 265, 271, 298, 304, 312, 318, 427, 428, 429, 435, 470, 480, 480, 493, 567, 570, 572, 576, 598, 598, 605, 609, 629, 629, 633, 639, 888, 890, 959, 967, 1000, 1002, 1009, 1018, 1118, 1119, 1136, 1156, 1185, 1186, 1228, 1230]}, "dispersion_cm-1": {"(ζ, 0, 0)": {"ζ = 0": [0, 0, 0, 46, 56, 66, 71, 88, 90, 97, 102, 121, 126, 139, 156, 162, 171, 180, 182, 188, 190, 198, 202, 204, 208, 212, 226, 247, 259, 261, 279, 287, 310, 314, 325, 326, 422, 425, 427, 439, 468, 475, 485, 498, 563, 571, 574, 585, 589, 596, 607, 608, 619, 625, 636, 646, 888, 899, 967, 970, 1002, 1006, 1020, 1022, 1102, 1107, 1136, 1137, 1186, 1200, 1206, 1217], "ζ = 1/4*": [38, 43, 46, 67, 71, 78, 88, 95, 102, 111, 116, 125, 129, 137, 140, 152, 158, 170, 173, 185, 192, 198, 202, 212, 216, 224, 233, 245, 255, 268, 277, 284, 296, 303, 321, 327, 424, 424, 429, 438, 472, 479, 482, 493, 563, 569, 575, 581, 593, 595, 611, 611, 622, 626, 635, 642, 888, 896, 962, 969, 1001, 1008, 1014, 1016, 1110, 1120, 1137, 1138, 1188, 1194, 1218, 1220], "ζ = 1/2": [42, 45, 51, 68, 77, 93, 99, 101, 106, 114, 118, 123, 128, 140, 143, 156, 162, 163, 179, 195, 197, 202, 208, 219, 224, 227, 234, 244, 246, 248, 272, 273, 295, 298, 318, 323, 424, 424, 433, 438, 476, 477, 480, 491, 565, 572, 574, 575, 597, 597, 611, 613, 625, 628, 636, 636, 890, 890, 959, 967, 1001, 1008, 1009, 1015, 1119, 1131, 1136, 1140, 1188, 1188, 1226, 1228]}, "(0, ζ, 0)": {"ζ = 0": [0, 0, 0, 46, 52, 66, 71, 88, 90, 97, 102, 121, 128, 139, 156, 163, 171, 180, 182, 190, 190, 198, 202, 204, 208, 216, 225, 247, 260, 261, 267, 287, 310, 313, 325, 331, 422, 425, 428, 439, 471, 475, 485, 498, 563, 570, 574, 585, 589, 594, 608, 615, 619, 625, 634, 646, 887, 899, 970, 971, 1002, 1008, 1014, 1020, 1107, 1114, 1136, 1147, 1186, 1194, 1206, 1217], "ζ = 1/4*": [28, 32, 44, 50, 59, 65, 72, 91, 98, 101, 108, 117, 133, 138, 147, 152, 165, 170, 181, 185, 192, 201, 203, 206, 209, 217, 227, 243, 253, 267, 275, 288, 309, 314, 322, 330, 423, 424, 430, 438, 471, 478, 484, 495, 562, 570, 574, 585, 590, 594, 608, 614, 622, 627, 635, 644, 887, 902, 968, 971, 1001, 1011, 1012, 1019, 1106, 1114, 1137, 1147, 1187, 1194, 1205, 1214], "ζ = 1/2": [37, 43, 44, 54, 71, 79, 90, 92, 107, 110, 111, 123, 123, 125, 138, 139, 167, 169, 174, 183, 191, 195, 201, 203, 217, 221, 230, 239, 249, 273, 282, 285, 309, 314, 321, 327, 424, 424, 433, 437, 471, 479, 487, 490, 562, 570, 575, 586, 591, 595, 607, 613, 624, 628, 638, 639, 886, 905, 967, 970, 1000, 1010, 1015, 1017, 1106, 1113, 1137, 1149, 1190, 1194, 1206, 1208]}, "(0, 0, ζ)": {"ζ = 0": [0, 0, 0, 46, 52, 66, 71, 88, 91, 97, 102, 121, 127, 139, 156, 164, 171, 180, 187, 188, 190, 198, 202, 204, 208, 213, 228, 247, 259, 261, 270, 287, 310, 312, 325, 333, 423, 425, 427, 439, 468, 475, 487, 498, 566, 574, 574, 585, 589, 595, 608, 609, 619, 630, 635, 646, 897, 899, 970, 970, 1002, 1002, 1018, 1020, 1107, 1116, 1136, 1141, 1184, 1186, 1206, 1227], "ζ = 1/4*": [22, 29, 39, 45, 54, 73, 81, 84, 98, 100, 103, 118, 129, 140, 151, 159, 170, 176, 181, 185, 191, 196, 204, 207, 207, 215, 232, 245, 254, 262, 274, 286, 309, 313, 320, 332, 424, 425, 429, 438, 470, 476, 488, 494, 568, 573, 575, 583, 590, 595, 608, 609, 622, 630, 636, 645, 895, 900, 967, 973, 1000, 1004, 1018, 1019, 1108, 1115, 1136, 1141, 1184, 1186, 1205, 1231], "ζ = 1/2": [36, 41, 43, 56, 60, 63, 93, 96, 99, 103, 112, 116, 127, 135, 147, 159, 170, 171, 177, 181, 192, 193, 200, 208, 213, 214, 238, 240, 253, 262, 274, 288, 310, 313, 316, 331, 424, 426, 429, 437, 471, 480, 484, 490, 571, 571, 578, 579, 591, 594, 608, 609, 625, 627, 639, 643, 894, 901, 967, 972, 999, 1005, 1018, 1018, 1111, 1112, 1137, 1140, 1184, 1186, 1205, 1235]}}, "density_of_states": {"bin_width_cm-1": 100, "percent_of_modes": [11, 19, 15, 5, 11, 8, 8, 0, 2, 3, 5, 8, 3]}, "mean_frequency_cm-1": 475, "mean_frequency_by_element_cm-1": {"Ag": 107, "Ni": 207, "S": 658, "O": 509}, "debye_temperature_of_the_mean_frequency_K": 912, "widest_gap_cm-1": 239, "branch_groups": [{"branches": 36, "range_cm-1": [0, 336], "kinetic_energy_percent": {"O": 56, "Ag": 16, "Ni": 16, "S": 11}}, {"branches": 4, "range_cm-1": [418, 439], "kinetic_energy_percent": {"O": 98}}, {"branches": 4, "range_cm-1": [468, 498], "kinetic_energy_percent": {"O": 96}}, {"branches": 12, "range_cm-1": [561, 646], "kinetic_energy_percent": {"O": 75, "S": 24}}, {"branches": 2, "range_cm-1": [885, 905], "kinetic_energy_percent": {"O": 70, "S": 30}}, {"branches": 2, "range_cm-1": [958, 974], "kinetic_energy_percent": {"O": 78, "S": 21}}, {"branches": 4, "range_cm-1": [999, 1025], "kinetic_energy_percent": {"O": 80, "S": 20}}, {"branches": 4, "range_cm-1": [1101, 1156], "kinetic_energy_percent": {"O": 62, "S": 38}}, {"branches": 4, "range_cm-1": [1182, 1237], "kinetic_energy_percent": {"O": 59, "S": 41}}], "zero_point_energy_meV_per_atom": 88.4, "vibrational_free_energy_meV_per_atom": {"50 K": 88, "100 K": 86, "200 K": 76, "298 K": 59, "600 K": -23, "1000 K": -184}, "vibrational_entropy_J_per_K_mol_atoms": {"50 K": 2.1, "100 K": 6.0, "200 K": 13.2, "298 K": 19.2, "600 K": 32.6, "1000 K": 44.2}, "isochoric_heat_capacity_J_per_K_mol_atoms": {"50 K": 3.6, "100 K": 7.8, "200 K": 13.2, "298 K": 16.6, "600 K": 21.6, "1000 K": 23.5}, "isochoric_specific_heat_at_298_K_J_per_g_K": 0.554, "mean_on_site_force_constant_N_per_m": {"Ag": 125, "Ni": 181, "S": 1133, "O": 357}, "rms_displacement_along_one_axis_at_298_K_Å": null, "rms_displacement_along_one_axis_at_0_K_Å": null, "rms_displacement_by_axis_at_298_K_Å": null}, "structure": {"cell": {"a": 4.805, "b": 8.268, "c": 8.412, "alpha": 114.94, "beta": 96.77, "gamma": 91.2}, "sites": [["Ag", "2i", 0.1608, 0.2052, 0.0074], ["Ni", "2i", 0.2219, 0.7236, 0.4522], ["S", "2i", 0.2369, 0.028, 0.306], ["S", "2i", 0.3283, 0.5335, 0.742], ["O", "2i", 0.0239, 0.4976, 0.745], ["O", "2i", 0.0943, 0.1877, 0.3985], ["O", "2i", 0.0984, 0.8644, 0.3033], ["O", "2i", 0.1979, 0.9889, 0.1095], ["O", "2i", 0.3696, 0.6192, 0.6258], ["O", "2i", 0.4392, 0.6613, 0.9298], ["O", "2i", 0.4616, 0.9509, 0.6339], ["O", "2i", 0.47, 0.3676, 0.6956]], "relaxed_in": "r²SCAN+U (U = 2.4 eV on Ni)", "starting_structure": "a calculated one from the Alexandria database"}, "ground_state": {"method": "r²SCAN+U", "program": "dft", "energy_above_hull_meV_per_atom": 44, "magnetic_order": "antiferromagnetic"}, "notes_on_the_results": {"notes": ["No mode is imaginary at the wavevectors that were calculated. Between them the interpolation dips to 12i cm⁻¹ in a few modes, which is probably its own error.", "The zone's boundary is listed only where a wave doubles the cell. The softest mode there has 51% of its kinetic energy on Ag, 29% on O and 11% on S.", "The displacements are unsettled and may be far off, and the sums at 50 to 200 K are less sure than the rest, since they rest on the longest waves, which the interpolation makes too soft.", "The forces are those of its calculated antiferromagnetic order at 0 K.", "The remaining notes are on the crystal's structure and ground state.", "The crystal's relaxation began in space group R-3 with 12 atoms in the primitive cell, and didn't keep that symmetry.", "The crystal lies 44 meV per atom above another structure of this formula, one from our own calculations in space group P-1 too but with its atoms arranged differently.", "Against the structure on which the magnetic orders were first compared, the lowest one's relaxation shifts atoms by up to 0.64 Å."]}, "run_times": {"this_property": ["r²SCAN+U single point, 190 runs (spin-polarised): from 77 s (48 atoms, 144 k-points) to 11 min (96 atoms, 72 k-points) on 16 vCPUs, summing to 16 h.", "r²SCAN+U single point, 135 runs (96 atoms, 72 k-points, spin-polarised): 92 s to 8.6 min each on 32 vCPUs, summing to 9.6 h.", "PBEsol+U single point, 3 runs (48 atoms, spin-polarised): from 17 s (3×3×3 k-mesh) to 1.7 min (64 k-points) on 16 vCPUs, summing to 2.3 min.", "PBEsol+U search for the lowest filling of the orbitals (48 atoms, 8 k-points, spin-polarised, light settings): 61 s on 16 vCPUs (Intel Xeon).", "PBEsol+U relaxation (48 atoms, 36 k-points, spin-polarised, 8 steps): 99 s on 16 vCPUs (Intel Xeon).", "PBEsol+U single point with band energies, 2 runs (48 atoms, 64 k-points, spin-polarised): 2.6 min (bands at 76 k-points) and 4.2 min (bands at 155 k-points) on 16 vCPUs (Intel Xeon).", "PBEsol+U DFPT permittivity and Born charges with their ground state (48 atoms, 64 k-points, further k-points of its own for the field's response, spin-polarised): 31 min on 16 vCPUs (Intel Xeon).", "phonopy, phonon spectrum and thermal properties from given force constants (24 atoms): 12 s on 4 vCPUs (AMD EPYC).", "phonopy, phonon density of states from given force constants (24 atoms): 5 s on 4 vCPUs (AMD EPYC).", "phonopy, phonon dispersion from given force constants (24 atoms): 2 s on 4 vCPUs (AMD EPYC).", "Together these used 569 vCPU-hours."]}}